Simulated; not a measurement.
{"formula": "SiC", "crystal": "4H-SiC", "space_group": "P6_3mc", "property": "how much a point defect lowers the lattice thermal conductivity", "of": {"defect": "Nb on Si's site", "site": "2a (0, 0, 0)", "charge": -1, "unpaired_electrons": 2, "guest's_distance_from_that_site_in_r²SCAN_Å": 0.26, "masses_amu": {"Nb": 92.9, "Si": 28.1}, "1e20_per_cm3_as_percent_of_the_atoms": 0.1}, "series": ["Defects on Si's site in 4H-SiC, at a charge of −1, as scatterers of heat", "Nb on Si's site in 4H-SiC, at each charge, as a scatterer of heat", "Nb on Si's site in different crystals, at a charge of −1, as a scatterer of heat"], "method": {"programs": "VASP 6.6.1 for the forces, phono3py 4.13 for three-phonon scattering and the Boltzmann equation, FourPhonon 1.3 for four-phonon scattering, and our own scripts for the sum over the three lowest branches, isotope scattering (by Tamura's formula), relaxations, force constants and T-matrix", "steps": ["The defect's spin and starting structure were taken from a separate search of ours in VASP, among several structures. By that search's energies in r²SCAN, set against HSE06's band edges, this is its stable charge for Fermi levels from 2.89 to 3.14 eV above the valence-band top, in a gap of 3.14 eV.", "It was relaxed in r²SCAN in supercells of 72 and 256 sites, and from r²SCAN's structure in HSE06 and in PBEsol in 72, each at that method's own lattice constants, in a uniform background charge, with its spin held. Since one k-point can distort a defect in the small supercell, r²SCAN relaxed it there with 3 symmetric ones, and the force that one alone then leaves was taken out of the other two methods' relaxations. Its distances and stretching constants are given for the large supercell in r²SCAN, and for the small one in the other two. ", "In each of those, force constants were calculated for the guest and its first neighbours, and for any far-moved or spin-bearing atoms and their neighbours, by moves of ±0.02 Å, with symmetry used for equivalent atoms. In r²SCAN's small supercell that was done for the nearest 18 atoms, out to about the second neighbours, and every method takes the outer ones' part from there. HSE06 and PBEsol take the change from the small supercell to the large one from r²SCAN. Further out, to about 8 Å, the change in the force constants comes from the defect's strain and the pure crystal's third-order constants.", "Each phonon's rate of scattering is the T-matrix's, which holds to all orders for one defect in an endless crystal (after Mingo and others, 2010). It's averaged over the defect's orientations, multiplied by the concentration, and added to the phonon's other rates. A rate that is given for a frequency is a weighted mean over the phonons within about 12% of it, each scaled to it as the fourth power (or within about 20% and as the square, for the pure crystal's). So near a sharp resonance it can be far from the rate at that very frequency. Mass and bonds interfere, so their separate parts don't add up to the whole. A resonance here is a frequency at which one scattering channel's phase shift rises through an odd multiple of π/2, where that channel scatters as strongly as it can. It may be sharp or very broad, and is counted only if the shift goes on by at least 0.1π before it falls back. The shifts are found with the crystal's spectrum smoothed over about 0.2% of its highest frequency, so a resonance that needs a sharper feature of that spectrum, such as a flat band's edge, isn't counted. In 200 tests on coarser grids of frequencies and wavevectors, 96% gave the same result within 3%. In the others the lowest resonance moved by up to 60%, or was found on only one grid.", "The pure crystal was relaxed in each method, at 0 K and with no thermal expansion. HSE06's was relaxed in r²SCAN with the hybrid's change in the forces and stress added, as found in a supercell of 72 atoms.", "Its harmonic force constants come from moving each atom by ±0.02 Å, in r²SCAN in a supercell of 256 atoms. HSE06's and PBEsol's are those, plus the method's own difference from r²SCAN in 72 atoms. Each supercell has one k-point, away from Γ, and a cutoff of 420 eV. The dipoles' long-range part has VASP's Born charges in PBEsol, and the electronic permittivity in r²SCAN from our DFT code. It's multiplied by 1.02 in HSE06 and 0.92 in PBEsol, as fitted to their distant force constants.", "Its third- and fourth-order constants were fitted to the forces in small, randomly shaken supercells, in r²SCAN and in PBEsol. HSE06 has no fit of its own. It takes r²SCAN's, with the third order multiplied by 1.03, the ratio of the two methods' cubic forces in one shaken supercell.", "The conductivity is the lattice's alone, with three-phonon, four-phonon and natural isotope scattering, and is a mean over directions unless one is named. Relaxation times were summed over a mesh of 3,703 wavevectors, except in the three lowest branches, which our own script summed over 6,000 distinct ones that crowd towards Γ. There the three- and four-phonon rates are interpolated, with the three-phonon ones near Γ calculated on meshes two and four times as fine. For longer waves than were calculated, both are taken to fall as the square of the frequency. What the full solution of the Boltzmann equation adds to the relaxation times' result was taken from a mesh of 1,125 wavevectors, and the tunnelling between branches was added."], "known_error": "This method missed our pass mark against measurements at 300 K. For 11 impurities that give few free carriers, r²SCAN's added thermal resistivity is typically off by a factor of 1.6, either way, where the mark was 1.5. The worst three are off by 2.5 to 3, and the conductivity itself typically by 22%. Of 21 pairs of their samples that differ clearly, 15 are in the right order. A twelfth impurity gave no result. It's much worse for dopants that give free carriers. For five in Si, 3C-SiC and GaN, the measured added resistivity is typically four times r²SCAN's, and can be far more, probably because the carriers' own scattering is left out. So these values aren't those of a crystal with that many free carriers. The change in the force constants is cut off beyond the nearest atoms, in every method alike. Against r²SCAN's own forces for a frozen sound wave, on ten dopants, that put the bonds' part of the scattering off by about 10% in the middle of the acoustic band, and by a typical factor of 1.5 (2.7 at worst) at the lowest frequencies tested, either way. Against published calculations of 12 defects, r²SCAN's added resistivity is within 40% for nine. For three shallow dopants it's about two to four times smaller than theirs, which we haven't explained."}, "results": {"r²SCAN": {"mean_conductivity_at_300_K_without_free_carriers_W_per_m_K": {"pure": 412, "1e17 per cm³": 408, "1e18 per cm³": 381, "1e19 per cm³": 293, "1e20 per cm³": 151, "1e21 per cm³": 50.0}, "defects_per_cm3_that_lower_it_by": {"a tenth": 1.5e+18, "half": 4.2e+19}, "with_1e20_defects_per_cm3": {"fall_at_300_K_percent": 63, "added_thermal_resistivity_at_300_K_m_K_per_kW": 4.2, "conductivity_at_300_K_with_part_of_the_scattering_W_per_m_K": {"the change of mass alone": 183, "the change of the bonds alone": 222}, "other_conductivities_W_per_m_K": {"across c, at 300 K": {"pure": 438, "with_defects": 156}, "along c, at 300 K": {"pure": 360, "with_defects": 142}, "at 200 K": {"pure": 898, "with_defects": 232}, "at 400 K": {"pure": 260, "with_defects": 116}, "at 600 K": {"pure": 150, "with_defects": 81.6}, "with boundaries that limit free paths to 20 nm, at 300 K": {"pure": 32.1, "with_defects": 24.9}, "with boundaries that limit free paths to 100 nm, at 300 K": {"pure": 93.8, "with_defects": 51.2}, "with boundaries that limit free paths to 1000 nm, at 300 K": {"pure": 233, "with_defects": 81.2}}, "below_which_half_of_the_heat_is_carried_by_relaxation_times_at_300_K": {"frequency_THz": {"pure": 5.1}, "free_path_nm": {"pure": 700}}, "mean_scattering_rates_of_phonons_at_300_K_per_ns": {"2 THz": {"by_the_defects": 1.0, "by_their_mass_alone": 0.46, "by_their_bonds_alone": 0.24, "in_the_pure_crystal": 1.9}, "3 THz": {"by_the_defects": 20, "by_their_mass_alone": 3.1, "by_their_bonds_alone": 1.3, "in_the_pure_crystal": 6.6}, "4 THz": {"by_the_defects": 220, "by_their_mass_alone": 16, "by_their_bonds_alone": 5.5, "in_the_pure_crystal": 6.6}, "6 THz": {"by_the_defects": 120, "by_their_mass_alone": 300, "by_their_bonds_alone": 130, "in_the_pure_crystal": 22}, "8 THz": {"by_the_defects": 87, "by_their_mass_alone": 95, "by_their_bonds_alone": 130, "in_the_pure_crystal": 30}, "12 THz": {"by_the_defects": 89, "by_their_mass_alone": 59, "by_their_bonds_alone": 68, "in_the_pure_crystal": 100}}}, "lowest_resonance": {"frequency_THz": 3.6}, "the_guest's_neighbours": [{"to": "3 C", "distance_Å": 2.08, "stretching_constant_eV_per_Å2": 12.8}, {"to": "1 C", "distance_Å": 2.22, "stretching_constant_eV_per_Å2": 7.1}], "Si's_neighbours_in_the_pure_crystal": [{"to": "4 C", "distance_Å": 1.88, "stretching_constant_eV_per_Å2": 10.2}], "principal_stiffnesses_against_moving_that_atom_alone_eV_per_Å2": {"Nb": [12.5, 26.6, 26.6], "Si in the pure crystal": [25.7, 26.7, 26.7]}}, "HSE06": {"mean_conductivity_at_300_K_without_free_carriers_W_per_m_K": {"pure": 454, "1e17 per cm³": 448, "1e18 per cm³": 414, "1e19 per cm³": 313, "1e20 per cm³": 158, "1e21 per cm³": 51.8}, "defects_per_cm3_that_lower_it_by": {"a tenth": 1.2e+18, "half": 3.7e+19}, "with_1e20_defects_per_cm3": {"fall_at_300_K_percent": 65, "added_thermal_resistivity_at_300_K_m_K_per_kW": 4.1, "conductivity_at_300_K_with_part_of_the_scattering_W_per_m_K": {"the change of mass alone": 194, "the change of the bonds alone": 236}, "other_conductivities_W_per_m_K": {"across c, at 300 K": {"pure": 482, "with_defects": 163}, "along c, at 300 K": {"pure": 396, "with_defects": 148}, "at 200 K": {"pure": 973, "with_defects": 239}, "at 400 K": {"pure": 287, "with_defects": 122}, "at 600 K": {"pure": 165, "with_defects": 86.6}, "with boundaries that limit free paths to 20 nm, at 300 K": {"pure": 33.0, "with_defects": 25.5}, "with boundaries that limit free paths to 100 nm, at 300 K": {"pure": 98.2, "with_defects": 52.9}, "with boundaries that limit free paths to 1000 nm, at 300 K": {"pure": 251, "with_defects": 84.0}}, "below_which_half_of_the_heat_is_carried_by_relaxation_times_at_300_K": {"frequency_THz": {"pure": 5.1}, "free_path_nm": {"pure": 820}}, "mean_scattering_rates_of_phonons_at_300_K_per_ns": {"2 THz": {"by_the_defects": 1.0, "by_their_mass_alone": 0.46, "by_their_bonds_alone": 0.25, "in_the_pure_crystal": 1.8}, "3 THz": {"by_the_defects": 17, "by_their_mass_alone": 3.1, "by_their_bonds_alone": 1.4, "in_the_pure_crystal": 6.0}, "4 THz": {"by_the_defects": 280, "by_their_mass_alone": 16, "by_their_bonds_alone": 5.5, "in_the_pure_crystal": 5.9}, "6 THz": {"by_the_defects": 120, "by_their_mass_alone": 300, "by_their_bonds_alone": 130, "in_the_pure_crystal": 20}, "8 THz": {"by_the_defects": 89, "by_their_mass_alone": 94, "by_their_bonds_alone": 130, "in_the_pure_crystal": 30}, "12 THz": {"by_the_defects": 91, "by_their_mass_alone": 60, "by_their_bonds_alone": 70, "in_the_pure_crystal": 91}}}, "lowest_resonance": {"frequency_THz": 3.8}, "the_guest's_neighbours": [{"to": "3 C", "distance_Å": 2.06, "stretching_constant_eV_per_Å2": 14.0}, {"to": "1 C", "distance_Å": 2.22, "stretching_constant_eV_per_Å2": 7.5}], "Si's_neighbours_in_the_pure_crystal": [{"to": "4 C", "distance_Å": 1.88, "stretching_constant_eV_per_Å2": 10.7}], "principal_stiffnesses_against_moving_that_atom_alone_eV_per_Å2": {"Nb": [13.0, 27.2, 27.2], "Si in the pure crystal": [26.3, 27.4, 27.4]}}, "PBEsol": {"mean_conductivity_at_300_K_without_free_carriers_W_per_m_K": {"pure": 415, "1e17 per cm³": 409, "1e18 per cm³": 377, "1e19 per cm³": 282, "1e20 per cm³": 143, "1e21 per cm³": 47.9}, "defects_per_cm3_that_lower_it_by": {"a tenth": 1.1e+18, "half": 3.5e+19}, "with_1e20_defects_per_cm3": {"fall_at_300_K_percent": 66, "added_thermal_resistivity_at_300_K_m_K_per_kW": 4.6, "conductivity_at_300_K_with_part_of_the_scattering_W_per_m_K": {"the change of mass alone": 178, "the change of the bonds alone": 216}, "other_conductivities_W_per_m_K": {"across c, at 300 K": {"pure": 440, "with_defects": 147}, "along c, at 300 K": {"pure": 363, "with_defects": 134}, "at 200 K": {"pure": 888, "with_defects": 218}, "at 400 K": {"pure": 262, "with_defects": 109}, "at 600 K": {"pure": 151, "with_defects": 77.2}, "with boundaries that limit free paths to 20 nm, at 300 K": {"pure": 31.6, "with_defects": 24.0}, "with boundaries that limit free paths to 100 nm, at 300 K": {"pure": 92.0, "with_defects": 48.3}, "with boundaries that limit free paths to 1000 nm, at 300 K": {"pure": 230, "with_defects": 76.0}}, "below_which_half_of_the_heat_is_carried_by_relaxation_times_at_300_K": {"frequency_THz": {"pure": 4.9}, "free_path_nm": {"pure": 850}}, "mean_scattering_rates_of_phonons_at_300_K_per_ns": {"2 THz": {"by_the_defects": 1.2, "by_their_mass_alone": 0.53, "by_their_bonds_alone": 0.31, "in_the_pure_crystal": 2.2}, "3 THz": {"by_the_defects": 20, "by_their_mass_alone": 3.8, "by_their_bonds_alone": 1.7, "in_the_pure_crystal": 6.0}, "4 THz": {"by_the_defects": 260, "by_their_mass_alone": 21, "by_their_bonds_alone": 6.6, "in_the_pure_crystal": 5.8}, "6 THz": {"by_the_defects": 110, "by_their_mass_alone": 290, "by_their_bonds_alone": 120, "in_the_pure_crystal": 23}, "8 THz": {"by_the_defects": 100, "by_their_mass_alone": 77, "by_their_bonds_alone": 120, "in_the_pure_crystal": 35}, "12 THz": {"by_the_defects": 97, "by_their_mass_alone": 58, "by_their_bonds_alone": 77, "in_the_pure_crystal": 100}}}, "lowest_resonance": {"frequency_THz": 3.7}, "the_guest's_neighbours": [{"to": "3 C", "distance_Å": 2.05, "stretching_constant_eV_per_Å2": 13.9}, {"to": "1 C", "distance_Å": 2.21, "stretching_constant_eV_per_Å2": 7.0}], "Si's_neighbours_in_the_pure_crystal": [{"to": "4 C", "distance_Å": 1.89, "stretching_constant_eV_per_Å2": 10.3}], "principal_stiffnesses_against_moving_that_atom_alone_eV_per_Å2": {"Nb": [12.3, 27.0, 27.0], "Si in the pure crystal": [24.6, 25.6, 25.6]}}}, "agreement": "At 300 K, 1e20 of these defects per cm³ lower the mean conductivity by 63% in r²SCAN, 65% in HSE06 and 66% in PBEsol. So the methods agree closely on the added resistivity, whose largest value is 1.11 times the smallest. Beside that of the Si that it replaces, the guest's mean stiffness is 17% lower in r²SCAN, 17% lower in HSE06 and 12% lower in PBEsol. In every method the changes of mass and of the bonds scatter about equally. The lowest resonance is at 3.6 THz in r²SCAN, 3.8 THz in HSE06 and 3.7 THz in PBEsol.", "structure": {"host": {"cell_in_Å": {"r²SCAN": {"a": 3.076, "c": 10.071}, "HSE06": {"a": 3.069, "c": 10.048}, "PBEsol": {"a": 3.079, "c": 10.08}}, "sites_in_r²SCAN": [["Si", "2a", 0.0, 0.0, 0.0], ["Si", "2b", 0.3333, 0.6667, 0.25], ["C", "2a", 0.0, 0.0, 0.1874], ["C", "2b", 0.3333, 0.6667, 0.4381]], "starting_structure": "a calculated one from the Alexandria database"}, "the_guest's_place_in_r²SCAN_as_fractions_of_the_cell": [0.001, 0.0, 0.974], "nearby_atoms_in_r²SCAN_in_Å_from_the_guest_with_x_along_a_and_y_in_the_plane_of_a_and_b": [["Nb", 0.0, 0.0, 0.0], ["C", 1.76, 1.01, -0.44], ["C", -1.77, 1.01, -0.43], ["C", 0.0, -2.04, -0.43], ["C", 0.0, 0.0, 2.22], ["C", 0.0, 0.0, -2.81], ["Si", 1.59, 0.92, -2.26], ["Si", -1.59, 0.92, -2.26], ["Si", 0.0, -1.84, -2.26], ["Si", -1.58, 2.69, 0.27], ["Si", 1.54, -2.71, 0.27], ["Si", 3.12, 0.01, 0.27], ["Si", 1.57, 2.69, 0.27], ["Si", -3.12, 0.01, 0.27], ["Si", -1.55, -2.71, 0.27], ["Si", 0.0, 1.76, 2.77], ["Si", 1.52, -0.88, 2.77], ["Si", -1.52, -0.88, 2.77]]}, "notes": {"on all the methods": ["These values are for this defect alone, spread at random, with no clusters or precipitates. The higher concentrations may be far more than the crystal can dissolve.", "A charged defect comes with free carriers or with other defects that balance its charge, and their own scattering is left out, as is any heat that carriers conduct. For a shallow dopant, the free carriers can scatter more than the dopant does.", "The charge's pull on the ions is included only within the supercell. In 16 tests in r²SCAN, carrying it on to 11 Å by Coulomb's law typically raised the added resistivity by about 10% (from −4 to +21%), so it's probably a little low here, unless other charges screen that pull. The rates at the lowest frequencies typically rose by half, and at most nearly threefold, while some others fell. In 56 more tests it moved the lowest resonance by over 10% in about a tenth, and at most by a factor of two.", "Scattering by the defect's spin, or by its hopping between equivalent distortions, is left out.", "Spin–orbit coupling is left out.", "In r²SCAN, the added resistivity at 1e20 per cm³ changes by 3.7% without the finest mesh of wavevectors, by relaxation times, and by 1.8% if the second neighbours' own force constants come from the strain alone.", "The pure crystal's own force constants and scattering rates were calculated once beforehand, in 392 core-hours, which the runs below leave out.", "VASP prints its BRMIX warning once in a charged cell's first, rough run, since that starts from neutral atoms' density. That one is harmless."], "on PBEsol": ["Its highest filled level lies only 0.31 eV below the lowest empty one of that spin. The force constants are sensitive to that gap, and phonons may also scatter by exciting the electrons, which is left out."]}, "run_times": ["r²SCAN relaxation in VASP, 2 runs (72 to 256 atoms): 657 to 2,219 s each on 32 vCPUs (Intel Xeon).", "r²SCAN relaxation in VASP (72 atoms): 119 s on 16 vCPUs (AMD EPYC).", "r²SCAN force constants in VASP, 2 runs (72 atoms): 767 to 1,502 s each on 16 vCPUs (AMD EPYC, Intel Xeon).", "the change in the force constants, and the supercell's stability, 4 runs: 1 to 2 s each on 4 vCPUs (AMD EPYC, Intel Xeon).", "r²SCAN force constants in VASP, 3 runs (256 atoms): 3,525 to 5,700 s each on 32 vCPUs (Intel Xeon).", "the change in the force constants, matched between the supercells, 3 runs: 1 to 2 s each on 4 vCPUs (Intel Xeon).", "the T-matrix, and the Boltzmann equation in phono3py, 3 runs: 222 to 282 s each on 16 vCPUs (Intel Xeon).", "the scattering's phase shifts, for any resonances, 3 runs: 59 to 75 s each on 16 vCPUs (Intel Xeon).", "HSE06 relaxation in VASP (72 atoms): 813 s on 16 vCPUs (AMD EPYC).", "HSE06 single point, with the orbitals' phases, in VASP (72 atoms): 282 s on 16 vCPUs (Intel Xeon).", "HSE06 force constants in VASP, 2 runs (72 atoms): 1,294 to 2,240 s each on 16 vCPUs (AMD EPYC, Intel Xeon).", "PBEsol relaxation in VASP (72 atoms): 177 s on 16 vCPUs (AMD EPYC).", "PBEsol force constants in VASP (72 atoms): 663 s on 16 vCPUs (AMD EPYC)."]}